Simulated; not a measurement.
{"formula": "SnSe2", "space_group": "P-3m1", "property": "point defect", "of": {"defect": "Se vacancy"}, "method": {"name": "DD-RSH-CAM supercell at one k-point, with the atoms held where r²SCAN+rVV10 left them after a search in PBEsol, and corrected for its size", "program": "VASP 6.6.1, with our DFT code for the band gap and the permittivities, and pydefect 0.10.1 for the correction", "known_error": "Seven anion vacancies' levels were 0.2 eV from measured ones on average."}, "notes": ["Charges from +2 to 0 were calculated, in a supercell of 54 atoms whose images lie 11.5 Å apart. There, at one mean-value k-point, away from Γ, VASP relaxed eight defect structures with PBEsol, and then, with r²SCAN+rVV10, the best at each charge that the defect held. A relaxation stops, often at its first step in the second functional, once it is predicted to gain under 4 meV more in the first or 8 meV in the second, and that gain is counted. One that runs out of steps may have up to 50 meV left. The size correction (after Kumagai and Oba) uses a static permittivity of 8 to 21 by axis."], "caution": "Some of these results are doubtful; see the notes after them.", "values": {"host_band_gap_eV": 1.45, "stable_charges": [2, 0], "further_charges_may_be_stable": true, "transition_levels": [{"charges": "+2/0", "above_valence_band_eV": 0.99, "below_conduction_band_eV": 0.46}]}, "structure": {"cell": {"a": 3.825, "c": 6.232}, "sites": [["Sn", "1a", 0, 0, 0], ["Se", "2d", "1/3", "2/3", 0.2529]], "relaxed_in": "r²SCAN+rVV10", "starting_structure": "a measured one from the Crystallography Open Database"}, "ground_state": {"method": "r²SCAN+rVV10", "program": "our DFT code", "energy_above_hull_meV_per_atom": 0, "magnetic_order": "none"}, "notes_on_the_results": {"notes": ["VASP then ran DD-RSH-CAM on three of the defect's structures and on the perfect cell, with the atoms held. Those are the states that were stable in r²SCAN or might become so, and the hybrid hasn't tested any other charge. The valence-band top is the perfect cell's highest level, moved by r²SCAN's step from its k-point to the true top, and the gap of 1.4 eV is DD-RSH-CAM's by our DFT code. These values leave out spin–orbit coupling, which narrows the ground state's gap by 0.03 eV. DD-RSH-CAM's share of exact exchange falls from 100% at short range to 11% at long range, which is the inverse of the crystal's electronic permittivity, and is half way between at 0.4 Å.", "As the Fermi level rises through the gap, the defect's charge goes from +2 to 0. (+2/0) lies 0.99 eV above the valence-band top and 0.46 eV below the conduction-band bottom. It takes more than one electron at once, but there the charge +1 lies 0.03 eV higher, so near that a negative U isn't shown. No negative state was found to be stable in the gap.", "Counting from the valence-band top, the study from r²SCAN+rVV10's energies, in HSE06's gap of 1.3 eV, has (+2/+1) at 0.81 eV; (+1/0) at 0.85 eV. That puts (+2/+1) 0.49 eV and (+1/0) 0.45 eV below HSE06's conduction-band bottom.", "At a charge of +2, its 3 nearest Sn (at first 2.71 Å away) move about 0.25 Å outwards. At a charge of 0, its 3 nearest Sn (at first 2.71 Å away) move by up to 0.4 Å outwards and 0.4 Å inwards.", "No run was made at a negative charge, since the search stops where PBEsol shows no level of the defect's own for more electrons, so such a state isn't ruled out.", "The remaining notes are on the crystal's structure and ground state.", "At its size, the gap in r²SCAN+rVV10 is typically 20 to 40% too narrow, by our tests, and can be under half the real one."]}, "run_times": {"this_property": ["Our DFT code, r²SCAN DFPT permittivity and Born charges with their ground state (3 atoms, 320 k-points, 320-point k-mesh for the density and further k-points of its own for the field's response): 39 s on 4 vCPUs (Intel Xeon 6975P-C).", "Our DFT code, RPA@r²SCAN dielectric matrix at one q-point with its ground state (3 atoms, 9 k-points, 709 empty bands, 150 eV screening cutoff): 5 s on 4 vCPUs (AMD EPYC).", "Our DFT code, DD-RSH-CAM single point (3 atoms, 240 k-points): 29 s on 16 vCPUs (Intel Xeon).", "Our DFT code, DD-RSH-CAM's screened stand-in single point with band energies (3 atoms, 240 k-points, bands at 5 k-points): 48 s on 16 vCPUs (AMD EPYC).", "Our DFT code, r²SCAN single point, 2 runs (3 atoms): 4 s (144 k-points) and 5 s (576 k-points) on 4 vCPUs (AMD EPYC).", "Our DFT code, r²SCAN single point with band energies, 4 runs (3 atoms): from 4 s (320 k-points, bands at 36 k-points) to 6 s (320 k-points, bands at 192 k-points) on 4 vCPUs (AMD EPYC), summing to 19 s.", "Our DFT code, HSE06 single point with band energies (3 atoms, 240 k-points, bands at 5 k-points): 42 s on 16 vCPUs (AMD EPYC).", "Our DFT code, r²SCAN DFPT Γ-point phonons, permittivity and Born charges with their ground state (3 atoms, 320 k-points, 320-point k-mesh for the density and further k-points of its own for the field's response): 48 s on 4 vCPUs (AMD EPYC).", "pydefect, finite-size charge corrections, 8 runs: 2 to 3 s each on 4 vCPUs (AMD EPYC), summing to 17 s.", "Its runs, timed or not, include those on the perfect crystal, and the semilocal search for the defect's structures."]}}